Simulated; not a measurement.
{"formula": "CsTlPaBr6", "space_group": "P-31c", "property": "relaxed structure and formation energy", "method": {"name": "r²SCAN+rVV10", "program": "dft", "known_error": "On compounds of Pa to Cm in our tests, with or without rVV10, it missed over 50 measured formation enthalpies by 0.07 to 0.08 eV per atom and 147 volumes by 2.2% on average. Its competing phases and elements may have used any of our builds. Put on one zero, their energies agreed within 0.13 meV per atom in nine of ten, but about one magnetic run in fifty ended in another state."}, "notes": ["A learned potential took the relaxation's first steps, and DFT finished it. No distortion of lower symmetry was looked for, except any that an order of spins or orbitals brings, so the crystal may be unstable against one.", "The values with spin–orbit coupling rest on a further run, with no atom moved and the spins started along c. All the others leave it out. With Pa to Cm we haven't tested the coupling's effect on the formation energy against measurement, and it can differ much between functionals and between programs.", "The hull is built from a list of measured and predicted phases of these elements, in the same method. Most of those were relaxed by a learned potential and then loosely by DFT, which in a few left the potential's cell as it was.", "In our tests the cohesive energies of Th to Cm missed by up to 1 eV per atom.", "Without spin–orbit coupling, which lowers free atoms of Tl, Pb, Bi and Po, the cohesive energy is too high.", "Our list of phases has no other structure of this formula, so none was compared.", "Few compounds of Pa have been made, so a missing competing phase is likelier than usual.", "A partly filled 5f shell has several states in r²SCAN, and a calculation can end in one that is up to 0.1 eV per atom above the lowest, with another gap and another ranking of the magnetic orders.", "The moments on protactinium are the spins alone, without the orbital moment, which opposes the spin and is usually as large or larger. The real moments on protactinium, and their order, may be quite different, or they may vanish.", "Protactinium has no stable isotope, so this crystal is radioactive.", "With spin–orbit coupling a gap in r²SCAN+rVV10 is usually too narrow, so it needn't be nearer the real one than the gap without.", "r²SCAN+rVV10 can choose the wrong magnetic order, or give one to a crystal that really has none."], "caution": "Some of these results are doubtful; see the notes after them.", "values": {"formation_energy_eV_per_atom": -1.613, "energy_above_hull_meV_per_atom": 70, "cohesive_energy_eV_per_atom": 3.71, "band_gap_eV": 1.2, "gap_is_direct": true, "least_direct_gap_eV": 1.2, "density_g_per_cm3": 4.77, "volume_Å3_per_atom": 40.5, "magnetic_order": "ferromagnetic", "kind_of_order_is_decided_in_this_method": false, "net_moment_μB_per_formula_unit": 1.0, "formation_energy_with_spin_orbit_eV_per_atom": -1.589, "band_gap_with_spin_orbit_eV": 0.91, "dimensions_of_bonding": 3, "is_polar": false, "nearest_neighbours_Å": {"Pa–Br": 2.8, "Tl–Br": 3.32, "Cs–Br": 3.63}, "neighbours": {"Cs": "6 Br at 3.63 Å", "Tl": "6 Br at 3.32 Å", "Pa": "6 Br at 2.80 Å [PaBr₆ octahedron, angles 86 to 93°]", "Br": "1 Pa at 2.80 Å, 1 Tl at 3.32 Å and 1 Cs at 3.63 Å"}, "lowest_mixture_of_other_formulas": [{"formula": "Cs2PaBr6", "space_group": "Fm-3m", "share_of_atoms": 0.5, "formation_energy_eV_per_atom": -1.963, "structure_is_by_analogy": true}, {"formula": "Tl2PaBr6", "space_group": "P2_1/c", "share_of_atoms": 0.5, "formation_energy_eV_per_atom": -1.403, "structure_is_from": "Alexandria"}], "energy_above_that_mixture_meV_per_atom": 70}, "structure": {"cell": {"a": 8.546, "c": 11.526}, "sites": [["Cs", "2c", "1/3", "2/3", 0.25], ["Tl", "2b", 0, 0, 0], ["Pa", "2d", "2/3", "1/3", 0.25], ["Br", "12i", 0.0724, 0.3888, 0.6116]], "relaxed_in": "r²SCAN+rVV10", "before_relaxation": {"source": "a calculated one from the Alexandria database", "space_group": "P-31c", "cell": {"a": 8.575, "c": 12.593}, "sites": [["Cs", "2c", "1/3", "2/3", 0.25], ["Tl", "2b", 0, 0, 0], ["Pa", "2d", "2/3", "1/3", 0.25], ["Br", "12i", 0.073, 0.3903, 0.621]]}}, "notes_on_the_results": {"notes": ["Another state ties with parallel spins, which are shown by convention.", "Through its 6 Br, Tl shares corners with 6 Pa. Through its 6 Br, Pa shares corners with 6 Tl. That count leaves out Cs.", "The formation energy is relative to bcc Cs, hcp Tl, tetragonal Pa and solid Br₂.", "The magnetic order is undecided, since the lowest states are too close to rank with confidence. The spins lie 7.6 Å or more apart and hardly couple, so they would be paramagnetic at all but the lowest temperatures.", "The band gap is direct, at M. Both edges of the gap belong to the majority spin. The valence bands are as high at Γ, to within 0.01 eV. r²SCAN puts the filled 5f levels of protactinium too high and the empty ones too low, so the real gap may be much wider than r²SCAN's, as it was by 1.5 to 2 eV in our tests of three dioxides."]}, "run_times": {"relaxation_and_ground_state": ["The learned potential PET-MAD, first guess at the structure, which DFT may not use (18 atoms): 12 s on 4 vCPUs (Intel Xeon).", "r²SCAN+rVV10 single point, 4 runs (18 atoms): from 14 s (12 k-points, light settings) to 45 s (12 k-points, spin-polarised, light settings) on 4 vCPUs (Intel Xeon), summing to 2.1 min.", "r²SCAN+rVV10 single point, 7 runs (spin-polarised, light settings): from 9 s (36 atoms, 6 k-points) to 33 s (36 atoms, 16 k-points) on 16 vCPUs, summing to 2.4 min.", "r²SCAN+rVV10 relaxation, 3 runs (18 atoms, spin-polarised): from 15 s to 45 s (both of those: 81 k-points, 2 steps) on 16 vCPUs, summing to 95 s.", "r²SCAN+rVV10 single point with band energies, 3 runs (18 atoms, spin-polarised): from 12 s (81 k-points, bands at 20 k-points) to 52 s (81 k-points, bands at 33 k-points) on 16 vCPUs, summing to 86 s.", "r²SCAN+rVV10+SOC single point with band energies, 2 runs (18 atoms, 12 k-points): 43 s (bands at 12 k-points) and 54 s (with a search for the band edges over many further k-points) on 16 vCPUs (Intel Xeon).", "Together these used 2.0 vCPU-hours."]}}